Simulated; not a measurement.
{"formula": "BaGa2As2", "space_group": "P2_1/c", "property": "point defect", "of": {"defect": "Ba vacancy"}, "method": {"name": "HSE06 supercell at one k-point, with the atoms held where r²SCAN+rVV10 left them after a search in PBEsol, and corrected for its size", "program": "VASP 6.6.1, with our DFT code for the band gap and the permittivities, and pydefect 0.10.1 for the correction", "known_error": "This sort of defect wasn't checked systematically, but donors' levels deeper than 0.1 eV were 0.3 eV from measured ones on average, and anion vacancies' 0.5 eV."}, "notes": ["Charges from +2 to −2 were calculated, in a supercell of 60 atoms whose images lie 9.9 Å apart. There, at one mean-value k-point, away from Γ, VASP relaxed eight defect structures with PBEsol, and then, with r²SCAN+rVV10, the best at each charge that the defect held. A relaxation stops, often at its first step in the second functional, once it is predicted to gain under 4 meV more in the first or 8 meV in the second, and that gain is counted. One that runs out of steps may have up to 50 meV left. The size correction (after Kumagai and Oba) uses a static permittivity of 18 to 21 by axis.", "VASP then ran HSE06 on one of the defect's structures and on the perfect cell, with the atoms held. Those are the states that were stable in r²SCAN or might become so, and the hybrid hasn't tested any other charge. The valence-band top is the perfect cell's highest level, moved by r²SCAN's step from its k-point to the true top, and the gap of 1.7 eV is HSE06's by our DFT code.", "The remaining notes are on the crystal's structure and ground state.", "The gap in r²SCAN+rVV10 is typically 20 to 30% too narrow, by our tests."], "caution": "Some of these results are doubtful; see the notes after them.", "values": {"host_band_gap_eV": 1.73, "stable_charges": null, "transition_levels": [{"charges": "0/-1", "above_valence_band_eV": null, "below_conduction_band_eV": null}, {"charges": "-1/-2", "above_valence_band_eV": null, "below_conduction_band_eV": null}]}, "structure": {"cell": {"a": 7.475, "b": 9.888, "c": 7.627, "beta": 115.39}, "sites": [["Ba", "4e", 0.0867, 0.1009, 0.2808], ["Ga", "4e", 0.4378, 0.0137, 0.7593], ["Ga", "4e", 0.4446, 0.7101, 0.8691], ["As", "4e", 0.2351, 0.6805, 0.0488], ["As", "4e", 0.2881, 0.1106, 0.9695]], "relaxed_in": "r²SCAN+rVV10", "starting_structure": "a measured one from the Crystallography Open Database"}, "ground_state": {"method": "r²SCAN+rVV10", "program": "our DFT code", "energy_above_hull_meV_per_atom": 0, "magnetic_order": "none"}, "notes_on_the_results": {"notes": ["As the Fermi level rises through the gap, the defect's charge seems to go from 0 to −1, then −2. (0/−1) isn't settled: at a charge of 0, a further hole may well be held like the one before it, but this method can't show by how much. (−1/−2) isn't settled: at a charge of −1, its hole might trap itself in so polar a crystal, and no distortion that would trap it was calculated. It isn't known whether the defect can turn positive.", "Counting from the valence-band top, the study from r²SCAN+rVV10's energies, in the same gap, has (0/−1) not settled; (−1/−2) not settled. Not all of that study's levels are settled.", "At a charge of −2, its 6 nearest As (at first 3.26 to 3.40 Å away) move by under 0.05 Å on average, and its 5 nearest Ga (at first 3.54 to 3.97 Å away) move by under 0.05 Å on average.", "The study in r²SCAN has these doubts, which the hybrid hasn't tested. Two or more of the vacancy's holes can bond the anions around it in many ways, and the search began from few of those. In our tests on cations' vacancies a wider one lowered some states by over 1 eV, and changed the stable charges of 25 of 38, mostly by adding a positive one low in the gap. So at the charges that hold that many holes the energy may be too high, and a stable charge or a level may be missing or wrong.", "The remaining notes are on the crystal's structure and ground state.", "Learned potentials relaxed some other structures of this formula and put them higher, and DFT didn't calculate them, so one may still be lower."]}, "run_times": {"this_property": ["Our DFT code, r²SCAN single point, 2 runs (20 atoms): 14 s (3×3×3 k-mesh) and 37 s (90 k-points) on 4 vCPUs.", "Our DFT code, r²SCAN single point with band energies, 4 runs (20 atoms): from 20 s (3×3×3 k-mesh, bands at 26 k-points) to 63 s (3×3×3 k-mesh, bands at 44 k-points) on 4 vCPUs, summing to 2.4 min.", "Our DFT code, r²SCAN single point with band energies, 2 runs (20 atoms, 3×3×3 k-mesh): 9 s (bands at 17 k-points) and 13 s (bands at 44 k-points) on 16 vCPUs (AMD EPYC).", "Our DFT code, HSE06 single point with band energies (20 atoms, 3×3×3 k-mesh, bands at 4 k-points): 3.0 min on 32 vCPUs (AMD EPYC).", "Our DFT code, r²SCAN DFPT Γ-point phonons, permittivity and Born charges with their ground state (20 atoms, 45 k-points, 144-point k-mesh for the density and further k-points of its own for the field's response): 14 s on one H100 GPU.", "pydefect, finite-size charge corrections, 8 runs: 2 to 3 s each on 4 vCPUs (AMD EPYC), summing to 19 s.", "Its runs, timed or not, include those on the perfect crystal, and the semilocal search for the defect's structures."]}}